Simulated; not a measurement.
{"formula": "SrPd2In5", "space_group": "Immm", "property": "optical response and colour of a metal", "method": {"name": "r²SCAN", "program": "dft", "known_error": "In our tests on 21 metals, its reflectance near 633 nm missed the measured one by 4 percentage points in the median, but by 19 to 28 in copper, TiN and AuAl₂, and in an earlier test by 38 in VN."}, "notes": ["The spectrum is that of independent particles, without local fields or spin–orbit coupling. The free electrons' damping isn't calculated, but taken as 0.1 eV. The transitions between bands are smeared by 0.1 eV, and their lifetimes, which would smooth peaks and dips, are left out.", "A reflectance is a flat surface's at normal incidence, and the colour is that of its mirror reflection in daylight. They and ε are means over polarisations. The film is free-standing and has that mean ε, and the sunlight is AM1.5G. The sphere is far smaller than the wavelength, and a value for a range is a mean over photon energy.", "The lowest plasmon is taken as the first energy at which ε₁ rises through zero with an ε₂ under 2, or under 5 if that zero is sharp. The strongest peak of energy loss can lie far higher. Over 8 eV ε₁ often grazes zero, so the plasmon can be many eV wide, and another zero could have counted. Its energy hasn't been tested against measurement."], "structure": {"cell": {"a": 4.378, "b": 7.998, "c": 10.794}, "sites": [["Sr", "2a", 0, 0, 0], ["Pd", "4j", 0.5, 0, 0.2569], ["In", "2d", 0.5, 0, 0.5], ["In", "8l", 0, 0.1945, 0.3478]], "relaxed_in": "r²SCAN", "starting_structure": "a calculated one from the Alexandria database"}, "values": {"unscreened_plasma_energy_of_free_electrons_eV": 4.81, "least_unscreened_plasma_energy_over_polarisations_eV": 4.24, "polarisation_of_plasmon_and_onset": "along a", "lowest_plasmon_eV": 11.45, "interband_onset_eV": null, "reflectance_percent": {"450 nm": 60, "550 nm": 68, "633 nm": 69, "650 nm": 69}, "permittivity_at_633_nm": {"ε1": -14, "ε2": 21}, "interband_ε2": {"0.5 eV": 39, "0.75 eV": 40, "1 eV": 55, "1.25 eV": 45, "1.5 eV": 33, "2 eV": 19, "3 eV": 8.9, "5 eV": 4.5}, "plasmonic_quality_−ε1/ε2_at_633_nm": 0.67, "colour_CIELAB": {"L*": 86, "a*": -2, "b*": 6, "C*": 7}, "sunlight_absorbed_by_an_opaque_piece_percent": 32, "daylight_through_a_10_nm_film_percent": 24, "width_of_hyperbolic_range_eV": 0.0, "absorption_of_a_small_sphere_in_water_um2_per_um3": {"400 to 700 nm": 19, "700 to 1350 nm": 3.5}, "mean_interband_ε2_from_800_to_2500_nm": 43}, "ground_state": {"method": "r²SCAN", "program": "dft", "energy_above_hull_meV_per_atom": 23, "magnetic_order": "none"}, "notes_on_the_results": {"notes": ["The free electrons' plasma energy is 4.81 eV (5.3 along a, 4.2 along b and 4.8 along c). The plasmon is given for light polarised along a, where the crystal conducts best. That polarisation's ε₁ first rises through zero at 0.85 eV, but with an ε₂ of 41 that is too damped to count as a plasmon. The lowest zero that is sharp, or has little loss, is the plasmon at 11.45 eV.", "Up to 8 eV, the mean ε₂ of the transitions between bands has a local peak of 55 at 1.0 eV. For light polarised along a, the ε₂ of the transitions between bands is already over 1 at 0.3 eV, the lowest energy that is looked at, so no onset is given. A clear window, in which it stays under 1 just above the plasmon, is looked for only where the plasmon lies under 5 eV.", "At 633 nm, depending on the polarisation, it reflects 69% along a, 66% along b and 73% along c, a contrast of 8 points by the unrounded values.", "The absorption of a small sphere of it in water has no strong, clear peak between 0.5 and 5 eV, but rises to 115 μm² per μm³ by 5 eV. The sphere's plasmon needs ε₁ near −3.5 and a small ε₂.", "From 0.67 eV to 0.84 eV, ε₁ is negative for one polarisation and positive for another, and that is the widest of several such stretches. But to count as hyperbolic it has to be larger in size than ε₂ in both, and no such range is 0.05 eV wide. Within that stretch it comes nearest at 0.76 eV, where ε is −9.4 + 37i along a, 13 + 52i along b and −0.75 + 51i along c."]}, "run_times": {"this_property": ["r²SCAN single point with independent-particle optics (8 atoms, 320 k-points, 69 empty bands): 37 min on 4 vCPUs (AMD EPYC)."]}}